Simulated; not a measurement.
{"formula": "K2YSbTe4", "space_group": "P2/m", "property": "refractive index and optical absorption", "method": {"name": "r²SCAN+rVV10 by independent particles, moved to HSE06's gap, without excitons, local fields, phonons or spin–orbit coupling", "program": "dft", "known_error": "In our tests on 54 crystals with direct gaps over 1.2 eV, it missed the refractive index measured below the gap by 3% on average, while Abbe numbers were about a quarter too high, and absorption near the edge was often only half the measured."}, "notes": ["If p, d or f levels of Sb and Te form a band edge, spin–orbit coupling mixes them, which can shrink the spread between polarisations.", "The onsets share the error of HSE06's gap. In our tests on 150 semiconductors to which it gave 1 to 4 eV, HSE06 missed the measured gap by 0.3 eV on average, and was up to about 1 eV too narrow in ionic ones.", "Coordinates of k are in the reciprocal axes of the conventional cell.", "The remaining notes are on the crystal's structure and ground state.", "The gap in r²SCAN+rVV10 is typically 20 to 30% too narrow, by our tests.", "With spin–orbit coupling a gap in r²SCAN+rVV10 is usually too narrow, so it needn't be nearer the real one than the gap without."], "caution": "Some of these results are doubtful; see the notes after them.", "values": {"refractive_index_at_long_wavelengths": 3.0, "electronic_permittivity": 9.0, "refractive_index_at_589_nm": 3.97, "refractive_index_at_589_nm_by_polarisation": {"nearly perpendicular to the ab plane": 3.17, "at 3° from a": 4.28, "along b": 4.34}, "birefringence_at_long_wavelengths": 0.392, "birefringence_at_589_nm": 1.173, "abbe_number": null, "onset_of_direct_absorption_at_1_per_μm_eV": 1.95, "onset_above_band_gap_eV": 0.21, "onset_of_direct_absorption_at_10_per_μm_eV": 2.27, "direct_absorption_at_589_nm_per_μm": 1.8, "efficiency_of_an_ideal_solar_cell_0.5_μm_thick_by_direct_absorption_percent": 21.4}, "structure": {"cell": {"a": 7.782, "b": 4.455, "c": 8.49, "beta": 107.49}, "sites": [["K", "1a", 0, 0, 0], ["K", "1e", 0.5, 0.5, 0], ["Y", "1f", 0, 0.5, 0.5], ["Sb", "1g", 0.5, 0, 0.5], ["Te", "2m", 0.2378, 0, 0.71], ["Te", "2n", 0.2637, 0.5, 0.2905]], "relaxed_in": "r²SCAN+rVV10", "starting_structure": "a calculated one from the Alexandria database"}, "ground_state": {"method": "r²SCAN+rVV10", "program": "dft", "energy_above_hull_meV_per_atom": 3, "magnetic_order": "none"}, "notes_on_the_results": {"notes": ["Every transition is moved up by 0.26 eV, which makes the least direct gap 1.82 eV, as in HSE06. The band gap in HSE06 is 1.74 eV, and without phonons nothing is absorbed between the two.", "The transition across r²SCAN+rVV10's least direct gap, at the zone-boundary point k = (0.5, 0, 0), is allowed: its Kane energy 2|p|²/m is 1.81 eV, as a mean over polarisations.", "Some polarisation reaches 1 per μm at 1.84 eV, and at 2.32 eV all of them do, a spread of 0.48 eV. The first polarisation lies nearly perpendicular to the bc plane and the last nearly perpendicular to the ab plane, 87° apart.", "Up to 9 eV, the mean ε₂, smoothed by 0.1 eV, has peaks of 14 at 3.4 eV and 3.2 at 8.4 eV.", "Light of 589 nm lies above the direct gap, so the index there is the real part of a complex one, which we haven't tested and which can change fast with the wavelength. The mean index rises by 0.7780 from 656 to 486 nm, for an Abbe number of 3.8, which doesn't count, since the crystal absorbs at or near those wavelengths.", "Sunlight (AM1.5G) offers 21.3 mA/cm² above the band gap of 1.74 eV, of which a film 500 nm thick on a mirror, with no reflection at its front, absorbs 16.2 by direct transitions. With only the radiative loss of a perfect absorber with that gap, a film's efficiency would be 21.4%.", "Spin–orbit coupling, which is left out, narrows the least direct gap by 0.21 eV, and may move the onsets by as much. The absorption at 589 nm could then be much stronger."]}, "run_times": {"this_property": ["HSE06 single point with band energies (8 atoms, 54 k-points, bands at 8 k-points): 13 s on 16 vCPUs (AMD EPYC).", "r²SCAN+rVV10 single point with independent-particle optics (8 atoms, 60 k-points, 30-point k-mesh for the optics, 108 bands, k·p interpolation between the k-points): 86 s on 4 vCPUs (Intel Xeon).", "r²SCAN+rVV10 single point with independent-particle optics (8 atoms, 60 k-points, 1 k-point for the optics, 22 empty bands): 44 s on 4 vCPUs (Intel Xeon).", "Together these used 12 vCPU-minutes."]}}